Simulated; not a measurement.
{"formula": "Mg4P6ON12", "space_group": "I-43m", "property": "spin–orbit splittings at the band edges", "method": {"name": "r²SCAN with spin–orbit coupling", "program": "dft", "known_error": "In our tests on 11 semiconductors with no atom heavier than tellurium, r²SCAN's split-off energies were typically 5% under the measured ones (in Carrier and Wei, arXiv:cond-mat/0403409), while its gaps are usually too narrow, and its spin splittings have had only one test against measurement (Sakano et al., arXiv:1205.3005)."}, "notes": ["The bands, and so the gap, were made self-consistent with spin–orbit coupling, with no atom moved.", "The remaining notes are on the crystal's structure and ground state.", "The gap in r²SCAN is typically 20 to 30% too narrow, by our tests."], "structure": {"cell": {"a": 8.091}, "sites": [["Mg", "8c", 0.1487, 0.1487, 0.1487], ["P", "12d", 0.25, 0.5, 0], ["O", "2a", 0, 0, 0], ["N", "24g", 0.139, 0.139, 0.4056]], "relaxed_in": "r²SCAN", "starting_structure": "a guess, made by putting other elements into another crystal's structure, and relaxing or resizing it with learned potentials"}, "values": {"r²SCAN_gap_without_the_coupling_eV": 4.39, "r²SCAN_gap_with_the_coupling_eV": 4.39, "valence_top_at": "N", "conduction_bottom_at": "Γ", "valence_spin_splitting_meV": 0, "valence_spin_splitting_coefficient_α_eV_Å": "under 0.05", "conduction_spin_splitting_meV": 0, "conduction_spin_splitting_coefficient_α_eV_Å": "under 0.05"}, "ground_state": {"method": "r²SCAN", "program": "dft", "energy_above_hull_meV_per_atom": 0, "magnetic_order": "none"}, "notes_on_the_results": {"notes": ["Without the coupling, neither edge is a threefold level that lies clear of the other bands, so no split-off energy is given.", "Spins at the valence edge: the band's two branches lie within 1 meV of each other. Near N they have no splitting that is linear in k, or one with a coefficient under 0.05 eV Å.", "Spins at the conduction edge: the band's two branches lie within 1 meV of each other. Near Γ they have no splitting that is linear in k, or one with a coefficient under 0.05 eV Å."]}, "run_times": {"this_property": ["r²SCAN+SOC single point with band energies (23 atoms, 32 k-points, with a search for the band edges over many further k-points): 34 s on 16 vCPUs (AMD EPYC)."]}}